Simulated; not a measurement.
{"material": "monolayer BiOCl on HfTe₂", "family": "contacts to monolayer semiconductors", "design": {"channel": "BiOCl", "contact": "HfTe2", "face": null}, "system": "monolayer BiOCl on HfTe₂", "channel": "BiOCl", "contact": "HfTe₂", "contact_structure": "1T", "contact_face": "(0001)", "method": "One unstrained sheet on a slab of the contact, relaxed in r²SCAN+rVV10 by our DFT code, with 0.1 eV of Gaussian smearing, from a structure that the learned potential PET-MAD had chosen and relaxed. The Fermi level and the electrostatic potential are from r²SCAN+rVV10 single points in our DFT code. The work of separation is from r²SCAN+rVV10 single points on the whole and its two parts, in our DFT code. The free sheet's HSE06 band edges, from our DFT code, with spin–orbit shifts from HSE06 runs with and without the coupling in our DFT code, are placed by the electrostatic potential at the sheet's innermost atoms. The values are the cells' weighted mean. The check against measurements used spin–orbit shifts from r²SCAN+rVV10 in VASP, and wasn't repeated with the shifts that are used here.", "check_against_measurements": {"summary": "Against published spectra of 18 monolayers on clean conductors (such as those of Bruix et al.), hole barriers were 0.20 eV off (root mean square, and 0.64 at worst), and the change from one channel to another 0.13 eV off, while three monolayer transistors' electron barriers (Xing et al. and Liu et al.) were 0.16 to 0.63 eV under the calculated ones. The change from one contact to another is much less sure: in those spectra it was 0.23 eV off, no better than predicting no change (0.20), and in devices, mostly of thicker flakes that were calculated as one sheet, it was 0.34 eV off against 0.42, a gain that rests on one laboratory's series, with only 5 of 14 large calculated changes measured at half their size or more. One more measured contact gave no result, as its relaxation didn't settle. A later comparison, with one spectrum each of MoSSe, WSSe, PtTe₂, phosphorene, arsenene and PbI₂ (such as that of Sakano et al.), was worse: their hole barriers were 0.38 eV off (0.73 for phosphorene), and a change of channel 0.41 eV, against 0.73 for predicting none. Beyond those, only the dichalcogenides of Mo and W, PtSe₂, InSe and GaSe were compared. The other properties, the metallic compounds and most of the other contacts weren't.", "properties": {"electron barrier": {"bar": "missed, with an error of 0.23 eV in a change of contact in spectra, against 0.20 for predicting no change, though it met the bar in devices and, over all the spectra, for a change of channel", "least_change_taken_as_resolved": "0.45 eV"}, "hole barrier": {"bar": "missed, with an error of 0.23 eV in a change of contact in spectra, against 0.20 for predicting no change, though it met the bar in devices and, over all the spectra, for a change of channel", "least_change_taken_as_resolved": "0.45 eV"}}, "failed": {"a barrier's change between two contacts, against spectra": "an error in a change of 0.23 eV, against a bar of 0.40 and 0.20 for predicting no change, though it beat that against devices"}}, "limits": "This is an ideal, clean and static contact to an undoped sheet, unlike a metal that is evaporated straight onto one. The free sheet's edges are moved rigidly, which leaves out the contact's screening of the gap and the mixing of their states. Barriers read from transistors can be far lower. Only pure Fe, Co and Ni have spin, and no charge density wave is looked for, though a contact's free top layer can relax into one. The sheet can shift one thin slab's work function by up to about 0.3 eV.", "definitions": "The electron barrier is the sheet's conduction edge less the Fermi level, and the hole barrier the Fermi level less its valence edge. The spacing is between the two facing planes of atoms. The work of separation parts the two without letting either relax.", "free_sheet": {"structure": "matlockite type", "lattice_A": [3.851, 3.851], "ionisation_energy_eV": 8.152, "electron_affinity_eV": 4.731}, "values": {"electron_barrier_eV": 0.079, "hole_barrier_eV": 3.342, "work_function_of_slab_underside_eV": 4.852, "vacuum_level_change_on_adding_sheet_eV": -0.013, "rigid_work_of_separation_J_per_m2": 0.206, "spacing_between_outer_planes_A": 3.439}, "cells": [{"contact_thickness": "2 layers", "contact_strains": [0.0254, -0.0312], "area_A2": 163.17, "weight": 1, "values": {"electron_barrier_eV": 0.079, "hole_barrier_eV": 3.342, "work_function_of_slab_underside_eV": 4.852, "vacuum_level_change_on_adding_sheet_eV": -0.013, "rigid_work_of_separation_J_per_m2": 0.206, "spacing_between_outer_planes_A": 3.439}, "largest_force_eV_per_A": 0.011, "structure_from_learned_potential": {"cell_A": [[3.851, 11.554, 0.0], [-11.554, 7.703, 0.0], [0.0, 0.0, 33.203]], "symbols": ["Bi", "Cl", "Bi", "O", "O", "Cl", "Bi", "Cl", "Bi", "O", "O", "Cl", "Bi", "Cl", "Bi", "O", "O", "Cl", "Bi", "Cl", "Bi", "O", "O", "Cl", "Bi", "Cl", "Bi", "O", "O", "Cl", "Bi", "Cl", "Bi", "O", "O", "Cl", "Bi", "Cl", "Bi", "O", "O", "Cl", "Bi", "Cl", "Bi", "O", "O", "Cl", "Bi", "Cl", "Bi", "O", "O", "Cl", "Bi", "Cl", "Bi", "O", "O", "Cl", "Bi", "Cl", "Bi", "O", "O", "Cl", "Te", "Te", "Te", "Te", "Te", "Te", "Te", "Te", "Te", "Te", "Te", "Te", "Hf", "Hf", "Hf", "Hf", "Hf", "Hf", "Hf", "Hf", "Hf", "Hf", "Hf", "Hf", "Te", "Te", "Te", "Te", "Te", "Te", "Te", "Te", "Te", "Te", "Te", "Te", "Te", "Te", "Te", "Te", "Te", "Te", "Te", "Te", "Te", "Te", "Te", "Te", "Hf", "Hf", "Hf", "Hf", "Hf", "Hf", "Hf", "Hf", "Hf", "Hf", "Hf", "Hf", "Te", "Te", "Te", "Te", "Te", "Te", "Te", "Te", "Te", "Te", "Te", "Te"], "positions_A": [[-7.738, 8.301, 24.808], [-5.81, 10.233, 26.196], [-5.824, 10.228, 22.272], [-7.743, 10.232, 23.541], [-5.818, 8.303, 23.53], [-7.745, 8.29, 20.896], [-7.743, 12.161, 24.802], [-5.811, 14.077, 26.193], [-5.819, 14.08, 22.265], [-7.742, 14.084, 23.52], [-5.82, 12.156, 23.522], [-7.772, 12.144, 20.846], [-7.742, 16.009, 24.798], [-5.812, 17.925, 26.203], [-5.815, 17.932, 22.281], [-7.738, 17.934, 23.532], [-5.812, 16.003, 23.526], [-7.712, 16.026, 20.832], [-3.889, 4.452, 24.785], [-1.964, 6.386, 26.189], [-1.965, 6.378, 22.246], [-3.889, 6.378, 23.517], [-1.964, 4.458, 23.517], [-3.885, 4.452, 20.828], [-3.889, 8.301, 24.789], [-1.962, 10.231, 26.183], [-1.968, 10.23, 22.254], [-3.891, 10.229, 23.514], [-1.964, 8.309, 23.51], [-3.898, 8.272, 20.839], [-3.886, 12.156, 24.789], [-1.961, 14.072, 26.188], [-1.968, 14.079, 22.244], [-3.89, 14.076, 23.513], [-1.966, 12.153, 23.507], [-3.912, 12.132, 20.812], [-3.884, 16.003, 24.796], [-1.957, 17.926, 26.198], [-1.966, 17.929, 22.258], [-3.887, 17.928, 23.537], [-1.963, 16.001, 23.516], [-3.867, 16.0, 20.835], [-0.041, 0.607, 24.805], [1.885, 2.536, 26.203], [1.884, 2.528, 22.283], [-0.04, 2.533, 23.536], [1.889, 0.602, 23.544], [-0.023, 0.631, 20.884], [-0.042, 4.461, 24.794], [1.885, 6.389, 26.193], [1.887, 6.381, 22.255], [-0.037, 6.385, 23.512], [1.885, 4.464, 23.528], [-0.057, 4.463, 20.839], [-0.04, 8.307, 24.784], [1.884, 10.23, 26.19], [1.891, 10.232, 22.264], [-0.037, 10.232, 23.507], [1.892, 8.31, 23.514], [-0.021, 8.313, 20.808], [-0.038, 12.16, 24.784], [1.882, 14.083, 26.194], [1.886, 14.084, 22.254], [-0.04, 14.081, 23.511], [1.891, 12.159, 23.522], [-0.032, 12.178, 20.823], [-5.275, 16.358, 17.419], [-2.685, 13.469, 17.484], [-0.105, 10.55, 17.463], [2.455, 7.666, 17.439], [-6.536, 12.498, 17.41], [-3.978, 9.625, 17.443], [-1.388, 6.716, 17.5], [1.195, 3.81, 17.426], [-7.834, 8.652, 17.381], [-5.267, 5.779, 17.49], [-2.657, 2.85, 17.502], [-0.106, -0.05, 17.4], [-6.931, 14.744, 15.67], [-4.341, 11.878, 15.695], [-1.8, 8.961, 15.729], [0.764, 6.066, 15.712], [-8.199, 10.901, 15.645], [-5.637, 8.012, 15.692], [-3.079, 5.111, 15.77], [-0.507, 2.219, 15.7], [-9.497, 7.036, 15.643], [-3.068, 15.718, 15.727], [-0.501, 12.821, 15.75], [2.043, 9.909, 15.687], [-4.734, 14.13, 13.935], [-2.167, 11.229, 13.962], [0.352, 8.322, 13.942], [-8.63, 13.165, 13.912], [-6.013, 10.269, 13.918], [-3.459, 7.353, 13.965], [-0.934, 4.488, 13.963], [-9.912, 9.306, 13.903], [-7.302, 6.4, 13.924], [-4.74, 3.527, 13.984], [1.639, 12.191, 13.95], [-7.347, 16.994, 13.902], [-5.135, 16.369, 10.514], [-2.568, 13.48, 10.514], [0.0, 10.592, 10.514], [2.568, 7.703, 10.514], [-6.419, 12.517, 10.514], [-3.852, 9.629, 10.514], [-1.284, 6.74, 10.514], [1.284, 3.852, 10.514], [-7.703, 8.666, 10.514], [-5.135, 5.777, 10.514], [-2.568, 2.889, 10.514], [0.0, 0.0, 10.514], [-6.847, 14.764, 8.759], [-4.279, 11.875, 8.759], [-1.712, 8.987, 8.759], [0.856, 6.098, 8.759], [-8.131, 10.912, 8.759], [-5.563, 8.024, 8.759], [-2.996, 5.135, 8.759], [-0.428, 2.247, 8.759], [-9.415, 7.061, 8.759], [-2.996, 15.727, 8.759], [-0.428, 12.838, 8.759], [2.14, 9.95, 8.759], [-4.707, 14.122, 7.0], [-2.14, 11.234, 7.0], [0.428, 8.345, 7.0], [-8.559, 13.159, 7.0], [-5.991, 10.271, 7.0], [-3.424, 7.382, 7.0], [-0.856, 4.493, 7.0], [-9.843, 9.308, 7.0], [-7.275, 6.419, 7.0], [-4.707, 3.53, 7.0], [1.712, 12.196, 7.0], [-7.275, 17.011, 7.0]]}, "structure_after_dft": {"cell_A": [[3.851, 11.554, 0.0], [-11.554, 7.703, 0.0], [0.0, 0.0, 33.203]], "symbols": ["Bi", "Cl", "Bi", "O", "O", "Cl", "Bi", "Cl", "Bi", "O", "O", "Cl", "Bi", "Cl", "Bi", "O", "O", "Cl", "Bi", "Cl", "Bi", "O", "O", "Cl", "Bi", "Cl", "Bi", "O", "O", "Cl", "Bi", "Cl", "Bi", "O", "O", "Cl", "Bi", "Cl", "Bi", "O", "O", "Cl", "Bi", "Cl", "Bi", "O", "O", "Cl", "Bi", "Cl", "Bi", "O", "O", "Cl", "Bi", "Cl", "Bi", "O", "O", "Cl", "Bi", "Cl", "Bi", "O", "O", "Cl", "Te", "Te", "Te", "Te", "Te", "Te", "Te", "Te", "Te", "Te", "Te", "Te", "Hf", "Hf", "Hf", "Hf", "Hf", "Hf", "Hf", "Hf", "Hf", "Hf", "Hf", "Hf", "Te", "Te", "Te", "Te", "Te", "Te", "Te", "Te", "Te", "Te", "Te", "Te", "Te", "Te", "Te", "Te", "Te", "Te", "Te", "Te", "Te", "Te", "Te", "Te", "Hf", "Hf", "Hf", "Hf", "Hf", "Hf", "Hf", "Hf", "Hf", "Hf", "Hf", "Hf", "Te", "Te", "Te", "Te", "Te", "Te", "Te", "Te", "Te", "Te", "Te", "Te"], "positions_A": [[-7.741, 8.303, 24.753], [-5.814, 10.234, 26.133], [-5.817, 10.229, 22.22], [-7.744, 10.232, 23.489], [-5.816, 8.303, 23.487], [-7.742, 8.285, 20.886], [-7.743, 12.158, 24.747], [-5.818, 14.076, 26.132], [-5.815, 14.081, 22.213], [-7.743, 14.083, 23.473], [-5.819, 12.154, 23.477], [-7.776, 12.144, 20.84], [-7.744, 16.006, 24.745], [-5.818, 17.926, 26.136], [-5.814, 17.93, 22.226], [-7.741, 17.932, 23.483], [-5.813, 16.001, 23.482], [-7.714, 16.025, 20.828], [-3.89, 4.452, 24.75], [-1.962, 6.387, 26.134], [-1.967, 6.376, 22.208], [-3.89, 6.375, 23.486], [-1.967, 4.457, 23.484], [-3.889, 4.45, 20.834], [-3.89, 8.302, 24.746], [-1.964, 10.23, 26.128], [-1.965, 10.229, 22.208], [-3.891, 10.228, 23.473], [-1.965, 8.308, 23.474], [-3.896, 8.27, 20.839], [-3.888, 12.154, 24.743], [-1.967, 14.07, 26.134], [-1.963, 14.082, 22.209], [-3.892, 14.076, 23.475], [-1.966, 12.15, 23.472], [-3.911, 12.134, 20.82], [-3.889, 16.003, 24.75], [-1.963, 17.93, 26.138], [-1.962, 17.928, 22.219], [-3.889, 17.926, 23.493], [-1.962, 15.999, 23.485], [-3.866, 15.998, 20.838], [-0.041, 0.602, 24.75], [1.886, 2.533, 26.137], [1.883, 2.53, 22.227], [-0.041, 2.533, 23.492], [1.887, 0.601, 23.493], [-0.029, 0.632, 20.875], [-0.041, 4.457, 24.749], [1.887, 6.387, 26.132], [1.884, 6.38, 22.208], [-0.038, 6.383, 23.475], [1.882, 4.461, 23.482], [-0.064, 4.466, 20.839], [-0.041, 8.305, 24.74], [1.884, 10.227, 26.13], [1.887, 10.23, 22.214], [-0.039, 10.23, 23.469], [1.888, 8.308, 23.472], [-0.028, 8.313, 20.811], [-0.039, 12.155, 24.743], [1.884, 14.079, 26.136], [1.884, 14.085, 22.215], [-0.041, 14.081, 23.482], [1.886, 12.155, 23.482], [-0.034, 12.178, 20.829], [-5.279, 16.361, 17.385], [-2.688, 13.471, 17.424], [-0.117, 10.556, 17.414], [2.44, 7.669, 17.398], [-6.535, 12.501, 17.376], [-3.985, 9.628, 17.398], [-1.406, 6.714, 17.444], [1.185, 3.81, 17.394], [-7.839, 8.654, 17.345], [-5.275, 5.777, 17.431], [-2.671, 2.854, 17.441], [-0.119, -0.047, 17.361], [-6.937, 14.752, 15.635], [-4.354, 11.878, 15.641], [-1.805, 8.969, 15.676], [0.761, 6.072, 15.667], [-8.208, 10.907, 15.61], [-5.647, 8.019, 15.643], [-3.086, 5.118, 15.7], [-0.512, 2.226, 15.651], [-9.505, 7.045, 15.604], [-3.081, 15.723, 15.668], [-0.509, 12.825, 15.681], [2.04, 9.92, 15.638], [-4.75, 14.13, 13.9], [-2.177, 11.227, 13.919], [0.352, 8.322, 13.91], [-8.63, 13.164, 13.889], [-6.026, 10.272, 13.885], [-3.468, 7.361, 13.924], [-0.93, 4.487, 13.924], [-9.909, 9.309, 13.876], [-7.315, 6.406, 13.89], [-4.753, 3.527, 13.936], [1.644, 12.19, 13.91], [-7.346, 16.995, 13.877], [-5.135, 16.369, 10.624], [-2.568, 13.48, 10.624], [0.0, 10.592, 10.624], [2.568, 7.703, 10.624], [-6.419, 12.517, 10.624], [-3.852, 9.629, 10.624], [-1.284, 6.74, 10.624], [1.284, 3.852, 10.624], [-7.703, 8.666, 10.624], [-5.135, 5.777, 10.624], [-2.568, 2.889, 10.624], [0.0, 0.0, 10.624], [-6.847, 14.764, 8.874], [-4.279, 11.875, 8.874], [-1.712, 8.987, 8.874], [0.856, 6.098, 8.874], [-8.131, 10.912, 8.874], [-5.563, 8.024, 8.874], [-2.996, 5.135, 8.874], [-0.428, 2.247, 8.874], [-9.415, 7.061, 8.874], [-2.996, 15.727, 8.874], [-0.428, 12.838, 8.874], [2.14, 9.95, 8.874], [-4.707, 14.122, 7.12], [-2.14, 11.234, 7.12], [0.428, 8.345, 7.12], [-8.559, 13.159, 7.12], [-5.991, 10.271, 7.12], [-3.424, 7.382, 7.12], [-0.856, 4.493, 7.12], [-9.843, 9.308, 7.12], [-7.275, 6.419, 7.12], [-4.707, 3.53, 7.12], [1.712, 12.196, 7.12], [-7.275, 17.011, 7.12]]}}], "run_times": ["starting structure from the learned potential PET-MAD (138 atoms): 63 s on 16 vCPUs (AMD EPYC).", "r²SCAN+rVV10 relaxation in our DFT code (138 atoms): 1,948 s on 60 vCPUs (Intel Xeon).", "r²SCAN+rVV10 single point in our DFT code (138 atoms): 371 s on 60 vCPUs (AMD EPYC).", "r²SCAN+rVV10 single points on the whole and its two parts in our DFT code (138 atoms): 367 s on 60 vCPUs (Intel Xeon).", "HSE06 run on the free sheet of BiOCl for its spin–orbit shifts, without the coupling, started from r²SCAN, in our DFT code (6 atoms): 737 s on 16 vCPUs (Intel Xeon).", "HSE06 run on the free sheet of BiOCl for its spin–orbit shifts, with the coupling, started from r²SCAN, in our DFT code (6 atoms): 1,462 s on 16 vCPUs (Intel Xeon)."]}